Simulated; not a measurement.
{"formula": "CrNi5", "space_group": "Amm2", "property": "relaxed structure and formation energy", "method": {"name": "r²SCAN", "program": "dft", "known_error": "On magnetic metals in our tests, it missed measured formation enthalpies by 0.08 eV per atom and volumes by 2% on average. Its competing phases and elements may have used any of our builds. Put on one zero, their energies agreed within 0.13 meV per atom in nine of ten, but about one magnetic run in fifty ended in another state."}, "notes": ["A learned potential took the relaxation's first steps, and DFT finished it. No distortion of lower symmetry was looked for, except any that an order of spins or orbitals brings, so the crystal may be unstable against one.", "The hull is built from a list of measured and predicted phases of these elements, in the same method. Most of those were relaxed by a learned potential and then loosely by DFT, which in a few left the potential's cell as it was.", "In our tests the cohesive energies of 22 transition metals missed by 0.4 eV per atom on average, and a compound carries its elements' errors in proportion.", "The states at the Fermi level are averaged over about 0.1 eV.", "A label such as Ni1 counts that element's sites, in the structure's order.", "The formation energy is relative to antiferromagnetic bcc Cr and ferromagnetic fcc Ni.", "r²SCAN puts the magnetic metals Cr, Fe and Co too low in energy beside many of their compounds, so one that has been made can seem unstable, most of all where that element is among its competing phases. In our tests, the formation energies of CoSb, Co₂P, Zr₂Co, HfCo₂, FeGe, FeSi and Cr₃Si lay about 0.1 to 0.2 eV per atom above measured ones, but those of Pt's alloys with Cr or Fe (CrPt₃, FePt, FePt₃ and Fe₃Pt) lay about as far below.", "r²SCAN can give a metal moments that are too large, or that the real one lacks, and can choose the wrong order."], "caution": "Some of these results are doubtful; see the notes after them.", "values": {"formation_energy_eV_per_atom": 0.062, "energy_above_hull_meV_per_atom": 62, "cohesive_energy_eV_per_atom": 4.4, "band_gap_eV": 0.0, "states_at_fermi_level_per_eV_per_atom": 1.31, "unenhanced_sommerfeld_coefficient_mJ_per_K2_per_mol_of_atoms": 3.08, "density_g_per_cm3": 8.78, "volume_Å3_per_atom": 10.89, "magnetic_order": "ferrimagnetic", "kind_of_order_is_decided_in_this_method": true, "net_moment_μB_per_formula_unit": 2.96, "dimensions_of_bonding": 3, "is_polar": true, "nearest_neighbours_Å": {"Ni–Ni": 2.45, "Cr–Cr": 2.47}, "neighbours": {"Cr": "2 Cr at 2.47 Å and 10 Ni (2 at 2.49, 6 at 2.51 and 2 at 2.54 Å) [anticuboctahedron]", "Ni1": "10 Ni (2 at 2.45, 4 at 2.47 and 4 at 2.48 Å) and 2 Cr at 2.54 Å [anticuboctahedron]", "Ni2": "10 Ni (2 at 2.45, 4 at 2.47 and 4 at 2.49 Å) and 2 Cr at 2.51 Å [anticuboctahedron]", "Ni3": "10 Ni (4 at 2.47, 4 at 2.49 and 2 at 2.57 Å) and 2 Cr at 2.49 Å [anticuboctahedron]", "Ni4": "8 Ni (2 at 2.45, 4 at 2.47 and 2 at 2.57 Å) and 4 Cr at 2.51 Å [anticuboctahedron]", "Ni5": "12 Ni (2 at 2.45, 6 at 2.47 and 4 at 2.48 Å) [anticuboctahedron]"}, "lowest_mixture_of_other_formulas": [{"formula": "Ni", "share_of_atoms": 0.833}, {"formula": "Cr", "share_of_atoms": 0.167}], "energy_above_that_mixture_meV_per_atom": 62}, "structure": {"cell": {"a": 4.057, "b": 2.473, "c": 13.026}, "sites": [["Cr", "2a", 0, 0, 0], ["Ni", "2a", 0, 0, 0.3301], ["Ni", "2a", 0, 0, 0.6675], ["Ni", "2b", 0.5, 0, 0.1112], ["Ni", "2b", 0.5, 0, 0.4382], ["Ni", "2b", 0.5, 0, 0.7756]], "relaxed_in": "r²SCAN", "before_relaxation": {"source": "a calculated one from the Alexandria database", "space_group": "Amm2", "cell": {"a": 4.065, "b": 2.481, "c": 13.012}, "sites": [["Cr", "2a", 0, 0, 0], ["Ni", "2a", 0, 0, 0.3329], ["Ni", "2a", 0, 0, 0.6647], ["Ni", "2b", 0.5, 0, 0.1074], ["Ni", "2b", 0.5, 0, 0.4404], ["Ni", "2b", 0.5, 0, 0.7747]]}}, "notes_on_the_results": {"notes": ["Another structure of this formula, one from Alexandria in space group Cmmm, lies 34 meV per atom below the crystal. That structure has a formation energy of 0.029 eV per atom and 10.8 Å³ per atom, and is listed with 6 atoms in its primitive cell. On its own mesh of k-points, that structure's gap is zero in r²SCAN.", "In its magnetic order, a distortion shifts atoms by up to 0.02 Å, which is averaged out in the structure that is given."]}, "run_times": {"relaxation_and_ground_state": ["The learned potential PET-OMat, first guess at the structure, which DFT may not use (6 atoms): 10 s on 4 vCPUs (AMD EPYC).", "r²SCAN single point, 9 runs (6 atoms): from 12 s (162 k-points, spin-polarised) to 64 s (960 k-points, spin-polarised, light settings) on 4 vCPUs, summing to 7.7 min.", "r²SCAN single point, 12 runs (spin-polarised): from 30 s (12 atoms, 432 k-points, light settings) to 5.2 min (12 atoms, 770 k-points) on 16 vCPUs, summing to 22 min.", "r²SCAN relaxation, 7 runs (spin-polarised): from 32 s (6 atoms, 540 k-points, 7 steps) to 4.1 min (24 atoms, 150 k-points, 6 steps) on 16 vCPUs (Intel Xeon), summing to 13 min.", "r²SCAN single point, 2 runs (spin-polarised, light settings): 3.4 min (12 atoms, 400 k-points) and 8.9 min (24 atoms, 240 k-points) on 16 vCPUs (Intel Xeon).", "r²SCAN single point, 2 runs (24 atoms, 200 k-points, spin-polarised, light settings): 9.1 to 13 min each on 32 vCPUs.", "r²SCAN single point, with its SCF unconverged (24 atoms, 200 k-points, spin-polarised, light settings): 22 min on 16 vCPUs (Intel Xeon).", "r²SCAN single point, 3 runs (12 atoms, spin-polarised): from 4.2 min (400 k-points, light settings) to 19 min (640 k-points) on 4 vCPUs (Intel Xeon), summing to 28 min.", "r²SCAN relaxation, 2 runs (12 atoms, 280 k-points, spin-polarised): 3.0 min (6 steps) and 10 min (7 steps) on 4 vCPUs (Intel Xeon).", "r²SCAN single point with band energies, 2 runs (12 atoms, 640 k-points, spin-polarised): 12 min (bands at 232 k-points) and 14 min (bands at 233 k-points) on 4 vCPUs (Intel Xeon).", "Together these used 35 vCPU-hours."]}}